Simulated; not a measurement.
{"formula": "BiRhRuO6", "space_group": "P4_2nm", "property": "relaxed structure and formation energy", "method": {"name": "r²SCAN", "program": "dft", "known_error": "On oxides and halides in our tests, it missed measured formation enthalpies by 0.07 eV per atom and volumes by 1% on average. Its competing phases and elements may have used any of our builds. Put on one zero, their energies agreed within 0.13 meV per atom in nine of ten, but about one magnetic run in fifty ended in another state."}, "notes": ["A learned potential took the relaxation's first steps, and DFT finished it. No distortion of lower symmetry was looked for, except any that an order of spins or orbitals brings, so the crystal may be unstable against one.", "The values with spin–orbit coupling rest on a further run, with no atom moved and the spins started along c. All the others leave it out. In our tests on four compounds of Pb, formation energies lay 0.12 eV per atom below measured enthalpies on average without the coupling, and 0.03 below with it.", "The hull is built from a list of measured and predicted phases of these elements, in the same method. Most of those were relaxed by a learned potential and then loosely by DFT, which in a few left the potential's cell as it was.", "In our tests the cohesive energies of 22 transition metals missed by 0.4 eV per atom on average, and a compound carries its elements' errors in proportion.", "Without spin–orbit coupling, which lowers free atoms of Tl, Pb, Bi and Po, the cohesive energy is too high.", "A label such as O1 counts that element's sites, in the structure's order.", "Our list of phases has no other structure of this formula, so none was compared.", "Without a U, r²SCAN can turn an insulating oxide or halide with moments into a metal.", "The magnetic orders were compared without spin–orbit coupling, which is strong on Ru, and can change which is lowest.", "r²SCAN can give a metal moments that are too large, or that the real one lacks, and can choose the wrong order."], "caution": "Some of these results are doubtful; see the notes after them.", "values": {"formation_energy_eV_per_atom": -1.037, "energy_above_hull_meV_per_atom": 80, "cohesive_energy_eV_per_atom": 4.49, "band_gap_eV": 0.0, "states_at_fermi_level_per_eV_per_atom": 0.1, "unenhanced_sommerfeld_coefficient_mJ_per_K2_per_mol_of_atoms": 0.24, "density_g_per_cm3": 7.97, "volume_Å3_per_atom": 11.78, "magnetic_order": "antiferromagnetic", "kind_of_order_is_decided_in_this_method": true, "net_moment_μB_per_formula_unit": 0.0, "formation_energy_with_spin_orbit_eV_per_atom": -0.987, "band_gap_with_spin_orbit_eV": 0.0, "states_at_fermi_level_with_spin_orbit_per_eV_per_atom": 0.11, "dimensions_of_bonding": 3, "is_polar": true, "nearest_neighbours_Å": {"Ru–O": 1.96, "Rh–O": 2.01, "Bi–O": 2.15}, "neighbours": {"Bi": "6 O (2 at 2.15, 2 at 2.16 and 2 at 2.18 Å) [BiO₆ octahedron, angles 74 to 105°]", "Rh": "6 O (4 at 2.01 and 2 at 2.02 Å) [RhO₆ octahedron, angles 71 to 103°]", "Ru": "6 O (2 at 1.96 and 4 at 1.98 Å) [RuO₆ octahedron, angles 72 to 102°]", "O1": "1 Ru at 1.98 Å, 1 Rh at 2.01 Å and 1 Bi at 2.15 Å", "O2": "1 Ru at 1.96 Å, 1 Rh at 2.01 Å and 1 Bi at 2.18 Å", "O3": "1 Ru at 1.98 Å, 1 Rh at 2.02 Å and 1 Bi at 2.16 Å"}, "shortest_distances_of_other_pairs_Å": {"Bi–Rh": 3.2, "Bi–Ru": 3.2, "Rh–Ru": 3.24}, "lowest_mixture_of_other_formulas": [{"formula": "BiRuO4", "space_group": "P2_1/c", "share_of_atoms": 0.444, "formation_energy_eV_per_atom": -1.193, "structure_is_from": "Alexandria"}, {"formula": "Rh2RuO6", "space_group": "P4_2/mnm", "share_of_atoms": 0.333, "formation_energy_eV_per_atom": -1.063, "structure_is_by_analogy": true}, {"formula": "Bi3Rh3O11", "space_group": "Pn-3", "share_of_atoms": 0.21, "formation_energy_eV_per_atom": -1.107, "structure_is_by_analogy": true}, {"formula": "O2", "space_group": "C2/m", "share_of_atoms": 0.012, "formation_energy_eV_per_atom": -0.028, "structure_is_from": "the Materials Project"}], "energy_above_that_mixture_meV_per_atom": 80}, "structure": {"cell": {"a": 4.688, "c": 9.649}, "sites": [["Bi", "2a", 0, 0, 0], ["Rh", "2a", 0, 0, 0.3318], ["Ru", "2a", 0, 0, 0.668], ["O", "4c", 0.1758, 0.1758, 0.5018], ["O", "4c", 0.1975, 0.1975, 0.8192], ["O", "4c", 0.2022, 0.2022, 0.1754]], "relaxed_in": "r²SCAN", "before_relaxation": {"source": "a calculated one from the Alexandria database", "space_group": "P4_2nm", "cell": {"a": 4.78, "c": 9.782}, "sites": [["Bi", "2a", 0, 0, 0], ["Rh", "2a", 0, 0, 0.3327], ["Ru", "2a", 0, 0, 0.6681], ["O", "4c", 0.1723, 0.1723, 0.5022], ["O", "4c", 0.2007, 0.2007, 0.8184], ["O", "4c", 0.2087, 0.2087, 0.179]]}}, "notes_on_the_results": {"notes": ["The states at the Fermi level are averaged over about 0.1 eV. Its bands overlap so little that this average may be what gives it most of them, so they and the Sommerfeld coefficient are only rough.", "Through its 6 O, Bi shares edges with 1 Rh and 1 Ru, and corners with 4 Rh and 4 Ru. Through its 6 O, Rh shares edges with 1 Bi and 1 Ru, and corners with 4 Bi and 4 Ru. Through its 6 O, Ru shares edges with 1 Bi and 1 Rh, and corners with 4 Bi and 4 Rh.", "The formation energy is relative to rhombohedral Bi, fcc Rh, hcp Ru and O₂ molecules.", "It has no gap, as the valence and conduction bands overlap, by at least 0.08 eV.", "With spin–orbit coupling it has no gap, as the valence and conduction bands overlap by at least 0.05 eV. Without it there is none, as they overlap by at least 0.08 eV. The two overlaps come from different k-points, so a change in them needn't all be the coupling's."]}, "run_times": {"relaxation_and_ground_state": ["The learned potential PET-MAD, first guess at the structure, which DFT may not use (18 atoms): 19 s on 4 vCPUs (AMD EPYC).", "r²SCAN single point, 5 runs (18 atoms): from 21 s (128 k-points, light settings) to 45 s (128 k-points, spin-polarised, light settings) on 4 vCPUs (Intel Xeon), summing to 3.0 min.", "r²SCAN single point, 12 runs (spin-polarised): from 6 s (18 atoms, 128 k-points, light settings) to 27 s (36 atoms, 243 k-points) on 16 vCPUs (AMD EPYC), summing to 3.0 min.", "r²SCAN relaxation, 3 runs (spin-polarised): from 16 s (18 atoms, 192 k-points, 7 steps) to 28 s (36 atoms, 100 k-points, 5 steps) on 16 vCPUs (AMD EPYC), summing to 62 s.", "r²SCAN single point with band energies, 3 runs (36 atoms, 243 k-points, spin-polarised): from 26 s (bands at 9 k-points) to 63 s (bands at 60 k-points) on 16 vCPUs (AMD EPYC), summing to 2.1 min.", "r²SCAN single point with density of states (36 atoms, 75 k-points, 600-point k-mesh for the density of states, spin-polarised): 39 s on 16 vCPUs (AMD EPYC).", "r²SCAN+SOC single point with density of states (36 atoms, 75 k-points, 600-point k-mesh for the density of states): 89 s on 16 vCPUs (AMD EPYC).", "r²SCAN+SOC single point with band energies (36 atoms, 75 k-points, bands at 10 k-points): 36 s on 16 vCPUs (AMD EPYC).", "Together these used 2.6 vCPU-hours."]}}